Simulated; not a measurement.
{"property": "capture of carriers at a defect's level", "host": "crystalline InGaZnO₄, with Ga and Zn ordered in rows", "formula": "InGaZnO4", "space_group": "P2/m", "defect": "Pt on a site of Ga", "symbol": "Pt_Ga", "level": "(0/-1)", "series": ["Capture at the levels of Pt_Ga in crystalline InGaZnO₄, with Ga and Zn ordered in rows", "Capture at the (0/-1) level of Pt_Ga in crystalline InGaZnO₄, with Ga and Zn ordered in rows, alone and with a neighbouring defect", "Capture at the (0/-1) level of defects on a site of Ga in crystalline InGaZnO₄, with Ga and Zn ordered in rows", "Capture at the (0/-1) level of Pt on a cation's site, in several hosts"], "method": "Every value is calculated by DFT, and not measured, in our plane-wave PAW DFT code. Each is under its method's name: the screened hybrid HSE06; DD-r²SCAN, which is r²SCAN with a share of 1/ε∞ = 0.247 of unscreened exact exchange; the middle-range hybrid HISS; or plain r²SCAN, whose gap is too narrow. The cell has 168 sites, on r²SCAN's lattice, with one mean-value k-point and smooth cutoffs centred on 510 eV (HSE06 and HISS) and 570 eV (DD-r²SCAN and r²SCAN). Each charge's start came from a search of many sites, shapes and spins in r²SCAN and HSE06. HSE06 relaxed those starts. To find two states that a downhill path joins, one charge's structure is then given the other charge and relaxed. Each method relaxed both states at those spins, and followed each along the line through the minima, with closed shells kept unpolarised. Lower electronic states were searched for at both minima's structures, and not at the other points. The points take a looser SCF tolerance than the default, which moved a test's energy by under 0.2 meV. Where the carrier leaves its orbital on the defect, the difference of the two curves is extended as a straight line. Levels have Kumagai and Oba's correction (Phys. Rev. B 89, 195205), and count from that method's own band edges. The ions beyond the cell are added, as a second vibration that a point charge displaces, to the relaxation energies, Huang–Rhys factors, light, barriers and cross-sections. Cross-sections follow Alkauskas, Yan and Van de Walle (Phys. Rev. B 90, 075202), on each method's anharmonic curves. All take HSE06's electron–phonon coupling with the bands within 26 meV of the edge, uncorrected for the cell's charge, and a point charge's Sommerfeld factor at HSE06's harmonic mean mass. That analysis is by our own code. There is no spin–orbit coupling, dispersion term, vibrational entropy or narrowing of the gap by vibrations.", "lab_check": {"result": "This kind missed most of the marks that were set before it was compared with measurements. Only its levels passed. The figures are HSE06's, mostly for Si, Ge and GaN, and no gate oxide or silicon nitride was checked.", "levels": "Passed in HSE06 and DD-r²SCAN, and missed in the other two. 55 of 57 were found, and missed by 0.13 eV on average (10% of the gap), and by up to 0.67. DD-r²SCAN's missed by 0.13, HISS's by 0.18 and r²SCAN's by 0.28. Differences within a host missed by 0.14 eV, which is 90% of their mean size, though those over 0.2 eV had the right sign in 93% of pairs. The only three in oxides (Ga₂O₃ and ZnO) were all about 0.4 eV too shallow (34 to 71% of their depth). HSE06's gaps of GaN and AlN are 8% too narrow, and the other hybrids' 5 to 16% too wide. Oxides' gaps may be further off.", "relaxation_energies": "Missed. 20 were too large by 0.17 eV on average (53% of the measured mean), as an offset and not a factor, and the other hybrids' were larger still. In GaN about 0.07 eV of that comes from how the measured ones are defined. Changes within a host were good to 28%, and those over 0.1 eV had the right sign in 96% of pairs. Ten phonon energies were 37% too low, largely as they leave out the ions beyond the cell.", "light": "Missed. All 16 energies were too low, by 0.45 eV on average (17%; DD-r²SCAN's missed by 12% and HISS's by 11%) and by up to 1.3 in ZnO, though changes over 0.2 eV within a host all had the right sign. Ten widths in GaN were within 11% on average, but their order was unreliable.", "cross_sections": "Missed badly. 30 of 44 got a value. The 16 that release under three times their relaxation energy were off by a median factor of 10, and by up to 10⁵. The other 14 were off by a median factor of about 6,000, and by up to 10¹⁰ or more, nearly all too low, as were all 7 at attractive centres.", "barriers": "Missed. The cross-sections' own had a value for only 11, which missed by 0.02 eV on average, or as much as their size. Of the 16 classical barriers on the curves, 8 were under 0.1 eV, and the rest were 0.12 to 2.3 eV. So a high barrier or a small cross-section here doesn't show that the real capture is slow."}, "known_error": "A random sample, of 69 levels of 25 defects, was repeated in HSE06 in a cell about twice as large, at one k-point. In gaps over 2 eV the levels moved by 0.3% of the gap on average, the relaxation energies by 1.5% of their mean and the barriers by 5% of theirs. In narrower gaps those were 1.3%, 7% and 27%, the last mostly in a few cases. Cross-sections typically moved under twofold, but at worst by over 10⁵ (in Ge). By the later, fuller set of those repeats, about one in nine distances between the minima, and one in seven Huang–Rhys factors, moved by 10% or more. Searching 26 crossings in all coordinates changed their barriers by about 20% of their mean, and lowered 5 by over 0.1 eV. In a small cell, VASP's HSE06 repeated 172 sums of the two relaxation energies to 0.3% of their mean in the wider gaps, and to 0.5% in the narrower. In one more it ended in another electronic state, and was 55% higher. A barrier that rests on an extended curve is rough. Searching 47 defects again, with three times the random moves, found a state that was over 0.1 eV lower at 5 of their 154 stable charges (3%), all in oxides.", "definitions": "Q is the mass-weighted distance along the straight line from the higher charge's minimum (x = 0) to the lower's (x = 1). A charge's relaxation energy is its energy at the other's structure above its own minimum. Its phonon energy is from the cell's curvature along Q about that minimum, and its Huang–Rhys factor counts the phonons in its relaxation. A barrier on the curves is the least classical energy at which the two states meet, with the carrier at its band's edge. Tunnelling or a crossing off the line can make a real activation energy far lower, and a repulsive centre's field adds to it. Marcus's is (released − λ)²/4λ, for the mean relaxation energy λ, where the two are within twofold. A capture is inverted if it releases more than the final charge's relaxation energy. Light's energies are vertical ones, between the level and that band's edge. They're given where they lie in the gap and both charges keep the carrier on the defect, and don't show that it glows. A width is at half height, for a Gaussian. It takes one vibration along the line for all those in the cell, and so is narrower than they would give wherever soft and stiff ones both take part. A cross-section is for direct capture by many phonons alone, into one final structure, and is the coefficient over √(3kT/m), with the density-of-states mass. It leaves out capture through excited or hydrogen-like states, other vibrations, Auger capture and light, so a real one can be far larger. The carrier is taken to be in its band, though many oxides trap holes by themselves. A host's atom between the sites, with an empty site beside it, has sometimes just swung aside by about 1 Å, with its bonds whole. A small v is a vacancy.", "band_gap_eV": {"HSE06": 3.02, "DD-r²SCAN": 4.08, "HISS": 4.04, "r²SCAN": 1.79}, "level_above_valence_band_eV": {"HSE06": 2.43, "DD-r²SCAN": 2.96, "HISS": 2.92, "r²SCAN": 1.61}, "distance_between_the_minima_u½Å": {"HSE06": 3.54, "DD-r²SCAN": 3.6, "HISS": 3.64, "r²SCAN": 3.37}, "longest_move_of_an_atom_Å": {"HSE06": 0.34, "DD-r²SCAN": 0.36, "HISS": 0.37, "r²SCAN": 0.32}, "part_of_each_relaxation_energy_from_ions_beyond_the_cell_eV": 0.26, "states": [{"charge": 0, "net_spin_μB": 1, "structure_in_HSE06": "One Pt lies on a 5-fold site of Ga, with 5 O at 2.02 to 2.18 Å.", "relaxation_energy_eV": {"HSE06": 1.23, "DD-r²SCAN": 1.29, "HISS": 1.36, "r²SCAN": 1.05}, "phonon_energy_meV": {"HSE06": 32, "DD-r²SCAN": 33, "HISS": 34, "r²SCAN": 30}, "Huang_Rhys_factor": {"HSE06": 34.0, "DD-r²SCAN": 35.0, "HISS": 37.0, "r²SCAN": 30.0}}, {"charge": -1, "net_spin_μB": 0, "structure_in_HSE06": "One Pt lies 0.45 Å from a 5-fold site of Ga, with 4 O at 2.02 to 2.06 Å.", "relaxation_energy_eV": {"HSE06": 1.17, "DD-r²SCAN": 1.26, "HISS": 1.32, "r²SCAN": 0.97}, "phonon_energy_meV": {"HSE06": 23, "DD-r²SCAN": 23, "HISS": 23, "r²SCAN": 22}, "Huang_Rhys_factor": {"HSE06": 44.0, "DD-r²SCAN": 47.0, "HISS": 49.0, "r²SCAN": 36.0}}], "electron_capture": {"reaction": "Pt_Ga(0) + e⁻ → Pt_Ga(-1)", "centre": "neutral", "energy_released_eV": {"HSE06": 0.59, "DD-r²SCAN": 1.12, "HISS": 1.12, "r²SCAN": 0.19}, "barrier_on_the_curves_eV": {"HSE06": 0.08, "DD-r²SCAN": 0.0, "HISS": 0.01}, "Marcus's_barrier_eV": {"HSE06": 0.08, "DD-r²SCAN": 0.0, "HISS": 0.01, "r²SCAN": 0.17}, "absorbed_light_that_frees_the_carrier_eV": {"HSE06": 1.82, "DD-r²SCAN": 2.41, "HISS": 2.49, "r²SCAN": 1.24}, "direct_multiphonon_cross_section_at_300_K_cm²": {"HSE06": 1.1e-15, "DD-r²SCAN": 2.1e-14, "HISS": 1.8e-14, "r²SCAN": 1.8e-17}, "its_range_among_the_hybrids_in_decades": 1.3, "in_HSE06": {"coupling_eV_per_u½Å": 0.04, "coupling_taken_at": "Pt_Ga(-1)", "Sommerfeld_factor_at_300_K": 1.0, "coefficient_at_300_K_cm³_per_s": 2.5e-08, "cross_section_cm²": {"150 K": 4.4e-16, "450 K": 1.6e-15}, "its_activation_energy_near_300_K_eV": 0.03}}, "hole_capture": {"reaction": "Pt_Ga(-1) + h⁺ → Pt_Ga(0)", "centre": "attractive", "energy_released_eV": {"HSE06": 2.43, "DD-r²SCAN": 2.96, "HISS": 2.92, "r²SCAN": 1.61}, "barrier_rests_on_an_extended_curve_in": "HSE06, DD-r²SCAN, HISS and r²SCAN", "barrier_on_the_curves_eV": {"r²SCAN": 0.08}, "Marcus's_barrier_eV": {"HSE06": 0.31, "DD-r²SCAN": 0.56, "HISS": 0.46, "r²SCAN": 0.09}, "emitted_light_eV": {"HSE06": 1.2, "DD-r²SCAN": 1.67, "HISS": 1.56, "r²SCAN": 0.55}, "its_width_at_0_K_eV": {"HSE06": 0.46, "DD-r²SCAN": 0.46, "HISS": 0.47, "r²SCAN": 0.43}, "doubts_on_the_cross_section": "The coupling along the line is very weak, as it is where symmetry forbids it, so other vibrations, or a band just past the edge, may carry the capture. An attractive centre often captures much faster through its hydrogen-like states.", "direct_multiphonon_cross_section_at_300_K_cm²": {"HSE06": 2.7e-19, "DD-r²SCAN": 3.2e-22, "HISS": 3.6e-21, "r²SCAN": 1.5e-16}, "its_range_among_the_hybrids_in_decades": 2.9, "in_HSE06": {"coupling_eV_per_u½Å": 0.0013, "coupling_taken_at": "Pt_Ga(0)", "Sommerfeld_factor_at_300_K": 18.0, "coefficient_at_300_K_cm³_per_s": 2.2e-12, "cross_section_cm²": {"150 K": 2.7e-20, "450 K": 1.5e-18}, "its_activation_energy_near_300_K_eV": 0.11}}, "agreement_between_methods": {"the_level_lies": {"in the gap's upper half": "HSE06, DD-r²SCAN, HISS and r²SCAN"}, "the_lower_barrier_on_the_curves_is": {"the electron's": "HSE06, DD-r²SCAN and HISS", "the hole's": "r²SCAN"}, "the_electron's_capture_is": {"not inverted": "HSE06, DD-r²SCAN, HISS and r²SCAN"}, "the_hole's_capture_is": {"inverted": "HSE06, DD-r²SCAN, HISS and r²SCAN"}, "range_of_λ_among_the_hybrids_as_percent_of_its_mean": 11}, "atoms_in_HSE06": {"orbital_that_takes_the_carrier": "By Löwdin's projections at x = 0.5 and one k-point, which can make like atoms differ, it has 56% on Pt1 (mostly d) and 25% on O5 (mostly p), and 1% on the half of the atoms that is furthest from the defect.", "bonds_and_near_distances_that_change_most_Å_from_0_to_-1": ["O5–Pt1 2.183 → 2.694", "Ga1–O5 2.019 → 1.887", "Zn1–O6 2.345 → 2.458", "Zn2–O7 2.349 → 2.449", "O5–Zn1 1.968 → 1.884", "Zn2–O5 1.967 → 1.884"], "columns": "atom | place at x = 0, in Å from the defect's middle | move to x = 1, in Å | moments at x = 0 and 1, in μB | Bader charges likewise", "nearest_atoms": ["Pt1 | 0.00 0.00 0.00 | -0.15 -0.09 -0.01 | 0.60 0.00 | 1.26 0.88", "O1 | 0.11 0.07 2.01 | -0.04 -0.03 0.01 | 0.01 0.00 | -1.20 -1.22", "O2 | 0.40 -1.98 -0.17 | 0.02 -0.04 -0.04 | 0.04 0.00 | -1.21 -1.23", "O3 | -1.51 1.34 -0.16 | -0.02 0.03 -0.03 | 0.04 0.00 | -1.21 -1.23", "O4 | 0.15 0.09 -2.03 | 0.01 0.01 0.00 | 0.00 0.00 | -1.20 -1.23", "O5 | 1.87 1.09 -0.31 | 0.29 0.16 -0.10 | 0.22 0.00 | -1.18 -1.31", "Ga1 | 1.83 1.06 -2.33 | 0.03 0.02 0.07 | 0.00 0.00 | 1.99 1.99", "Zn1 | 3.52 0.12 0.15 | 0.04 0.00 0.01 | 0.01 0.00 | 1.36 1.35", "Zn2 | 1.86 3.00 0.15 | 0.02 0.03 0.00 | 0.01 0.00 | 1.36 1.35", "O6 | 3.46 0.07 -2.20 | 0.04 -0.04 -0.11 | 0.00 0.00 | -1.34 -1.35", "O7 | 1.79 2.97 -2.20 | -0.02 0.06 -0.10 | 0.00 0.00 | -1.34 -1.35"]}, "curves_in_HSE06": {"columns": "x | Q in u½Å | the cell's energy in eV above its own minimum, of Pt_Ga(0) | of Pt_Ga(-1). Brackets mark a point that the curve leaves out, as one charge's electrons are changing their state there or before it, and a dash one that wasn't obtained.", "points": ["-0.97 | -3.44 | 2.669 | –", "-0.77 | -2.74 | 1.454 | (3.336)", "-0.56 | -1.97 | 0.649 | (2.425)", "-0.34 | -1.19 | 0.207 | (1.726)", "0.00 | 0.00 | 0.000 | 0.911", "0.25 | 0.88 | 0.082 | 0.488", "0.50 | 1.77 | 0.292 | 0.207", "0.75 | 2.65 | 0.594 | 0.050", "1.00 | 3.54 | 0.966 | 0.000", "1.42 | 5.01 | (1.655) | 0.126", "1.91 | 6.78 | – | 0.583", "2.44 | 8.63 | – | 1.394", "2.98 | 10.56 | – | 2.613"]}, "host_crystal": {"primitive_cell_Å": ["6.6346 0.0248 0.0275", "-1.6479 2.8543 0.0000", "1.6985 0.9806 8.6074"], "supercell_matrix": [[-2, -3, 1], [0, 3, -1], [-1, -3, -1]], "nearest_image_Å": 13.2, "means_over_directions_in_r²SCAN": {"optical_permittivity": 4.05, "static_permittivity": 11.9, "mean_longitudinal_optical_phonon_meV": 70}, "masses_of_one_band_and_valley_in_HSE06": {"electron": {"density_of_states": 0.25, "harmonic_mean": 0.25}, "hole": {"density_of_states": 2.1, "harmonic_mean": 1.7}}}, "run_times": ["HSE06 relaxation and search for lower electronic states in our DFT code, 3 runs (168 atoms): 25 to 39 s each on one H200.", "HSE06 in our DFT code: both charges' relaxations, the points of both curves, and the searches for lower electronic states (168 atoms): 213 s on one H200.", "HSE06 relaxation of the perfect supercell, and band edges in the primitive cell, in our DFT code (168 atoms): 20 s on one H200.", "HSE06 electron–phonon couplings with the band edges in our DFT code (168 atoms): 153 s on one H200.", "DD-r²SCAN in our DFT code: both charges' relaxations, the points of both curves, and the searches for lower electronic states (168 atoms): 370 s on one H200.", "DD-r²SCAN relaxation of the perfect supercell, and band edges in the primitive cell, in our DFT code (168 atoms): 20 s on one H200.", "HISS in our DFT code: both charges' relaxations, the points of both curves, and the searches for lower electronic states (168 atoms): 355 s on one H200.", "HISS relaxation of the perfect supercell, and band edges in the primitive cell, in our DFT code (168 atoms): 41 s on one H200.", "r²SCAN in our DFT code: both charges' relaxations, the points of both curves, and the searches for lower electronic states (168 atoms): 981 s on 32 vCPUs (AMD EPYC).", "r²SCAN relaxation of the perfect supercell, and band edges in the primitive cell, in our DFT code (168 atoms): 36 s on 32 vCPUs (AMD EPYC)."]}